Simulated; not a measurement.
{"formula": "MnCo3Pt4", "space_group": "Pmma", "property": "plasma frequency and Fermi velocity", "method": {"name": "r²SCAN", "program": "The DFT code and BoltzTraP2 26.3.1", "known_error": "In our tests on 28 metals, its plasma frequencies missed the measured ones by 13% in the median and were mostly too high, most of all in the magnets Fe and FeSn, at 1.7 and 2.6 times the measured."}, "notes": ["BoltzTraP2 interpolated the bands from 2800 irreducible k-points. The sums over the Fermi surface are at 300 K, without spin–orbit coupling. The plasma frequency is Drude's, unscreened. All electrons are taken to have one mean free path λ, which isn't calculated. Correlations that make electrons heavier are left out.", "These are the figures of the magnetic order that is given, and can change much with that order.", "The remaining notes are on the crystal's structure and ground state.", "r²SCAN puts the magnetic metals Cr, Fe and Co too low in energy beside many of their compounds, so one that has been made can seem unstable, most of all where that element is among its competing phases.", "r²SCAN can give a metal moments that are too large, or that the real one lacks, and can choose the wrong order."], "structure": {"cell": {"a": 8.743, "b": 5.401, "c": 4.634}, "sites": [["Mn", "2a", 0, 0, 0], ["Co", "2b", 0, 0.5, 0], ["Co", "2e", 0.25, 0, 0.3491], ["Co", "2f", 0.25, 0.5, 0.3333], ["Pt", "4h", 0, 0.2535, 0.5], ["Pt", "4k", 0.25, 0.253, 0.8489]], "relaxed_in": "r²SCAN", "starting_structure": "a calculated one from the Alexandria database"}, "values": {"plasma_frequency_eV": 4.8, "rms_fermi_velocity_1e5_m_per_s": 4.76, "resistivity_times_mean_free_path_1e-16_ohm_m2": 12.1, "lowest_plasma_frequency_eV": 4.52, "highest_plasma_frequency_eV": 5.22, "resistivity_times_mean_free_path_along_best_axis_1e-16_ohm_m2": 9.96, "resistivity_times_mean_free_path_along_worst_axis_1e-16_ohm_m2": 14.3, "spin_polarisation_of_current_percent": 55}, "ground_state": {"method": "r²SCAN", "program": "dft", "energy_above_hull_meV_per_atom": 61, "magnetic_order": "ferromagnetic"}, "notes_on_the_results": {"notes": ["The plasma frequency is 5.22 eV along b, 4.63 along a and 4.52 along c, with a root mean square of 4.80.", "The resistivity times λ is 9.96 × 10⁻¹⁶ Ω m² along b, 12.9 along a and 14.3 along c, with a harmonic mean of 12.1.", "The mean plasma frequency is 4.22 eV for the majority spin and 2.28 eV for the minority spin, which add in squares. In these sums the two spins have 0.20 and 0.33 states per eV and atom, with root-mean-square velocities of 6.80 and 2.87 × 10⁵ m/s. With one relaxation time, the current's spin polarisation is 55%, in favour of the majority spin."]}, "run_times": {"this_property": ["r²SCAN single point with band energies, 29 runs (16 atoms, 448 k-points, spin-polarised): from 43 s (bands at 224 k-points) to 2.0 min (bands at 233 k-points) on 16 vCPUs, summing to 39 min.", "BoltzTraP2, band interpolation and Boltzmann transport, 5 runs (16 atoms): from 23 s (25 bands, 72 irreducible k-points) to 67 s (26 bands, 2,800 irreducible k-points) on 4 vCPUs (Intel Xeon), summing to 2.9 min.", "Together these used 11 vCPU-hours."]}}